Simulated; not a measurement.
{"formula": "CsRbAsP2", "space_group": "Fmmm", "property": "refractive index and optical absorption", "method": {"name": "r²SCAN+rVV10 by independent particles, moved to HSE06's gap, without excitons, local fields, phonons or spin–orbit coupling", "program": "dft", "known_error": "In our tests on 54 crystals with direct gaps over 1.2 eV, it missed the refractive index measured below the gap by 3% on average, while Abbe numbers were about a quarter too high, and absorption near the edge was often only half the measured."}, "notes": ["Local fields, which are strong in a molecule or a molecular ion, would lower the index most along its bonds, and can halve the birefringence.", "The onsets share the error of HSE06's gap. In our tests on 150 semiconductors to which it gave 1 to 4 eV, HSE06 missed the measured gap by 0.3 eV on average, and was up to about 1 eV too narrow in ionic ones.", "Coordinates of k are in the reciprocal axes of the conventional cell."], "caution": "The crystal's structure or ground state is in some doubt; see the notes after the results.", "structure": {"cell": {"a": 9.679, "b": 9.931, "c": 13.972}, "sites": [["Cs", "8h", 0, 0.211, 0], ["Rb", "8f", 0.25, 0.25, 0.25], ["As", "8i", 0, 0, 0.3376], ["P", "16n", 0.2005, 0, 0.4233]], "relaxed_in": "r²SCAN+rVV10", "starting_structure": "a calculated one from the Open Quantum Materials Database"}, "values": {"refractive_index_at_long_wavelengths": 2.55, "electronic_permittivity": 6.52, "refractive_index_at_589_nm": 2.97, "refractive_index_at_589_nm_by_polarisation": {"along a": 2.23, "along b": 2.09, "along c": 4.35}, "birefringence_at_long_wavelengths": 0.709, "birefringence_at_589_nm": 2.266, "abbe_number": null, "onset_of_direct_absorption_at_1_per_μm_eV": 1.59, "onset_above_band_gap_eV": 0.37, "onset_of_direct_absorption_at_10_per_μm_eV": 1.73, "direct_absorption_at_589_nm_per_μm": 30, "efficiency_of_an_ideal_solar_cell_0.5_μm_thick_by_direct_absorption_percent": 22.5}, "ground_state": {"method": "r²SCAN+rVV10", "program": "dft", "energy_above_hull_meV_per_atom": 8, "magnetic_order": "none"}, "notes_on_the_results": {"notes": ["Every transition is moved up by 0.38 eV, which makes the least direct gap 1.24 eV, as in HSE06. The band gap in HSE06 is 1.21 eV, and without phonons nothing is absorbed between the two.", "The transition across r²SCAN+rVV10's least direct gap, at the zone-boundary point k = (0, 1, 0), is weak: its Kane energy 2|p|²/m is 0.06 eV, as a mean over polarisations (0.00 along a, 0.19 along b and 0.00 along c). The first transition at that point whose mean Kane energy is 1 eV or more lies 2.23 eV higher.", "Direct absorption that is under 1 per μm, but can still matter in a thick piece, begins at the least direct gap of 1.24 eV.", "Some polarisation reaches 1 per μm at 1.57 eV, and at 1.88 eV all of them do, a spread of 0.31 eV. By axis, it is first reached at 1.57 eV along a, 1.76 eV along b and 1.88 eV along c.", "Up to 8 eV, the mean ε₂, smoothed by 0.1 eV, has peaks of 7.7 at 2.1 eV, 6.6 at 4.2 eV, 8.4 at 5.6 eV and 5.4 at 7.2 eV.", "Light of 589 nm lies above the direct gap, so the index there is the real part of a complex one, which we haven't tested and which can change fast with the wavelength. The mean index doesn't rise from 656 nm to 486, where it is 3.33 and 1.65, so it has no Abbe number.", "Sunlight (AM1.5G) offers 39.4 mA/cm² above the band gap of 1.21 eV, of which a film 500 nm thick on a mirror, with no reflection at its front, absorbs 26.9. With only the radiative loss of a perfect absorber with that gap, a film's efficiency would be 22.5%.", "The remaining notes are on the crystal's structure and ground state.", "At its size, the gap in r²SCAN+rVV10 is typically 20 to 40% too narrow, by our tests, and can be under half the real one."]}, "run_times": {"this_property": ["HSE06 single point with band energies (10 atoms, 4×4×4 k-mesh, bands at 1 k-point): 23 s on 16 vCPUs (Intel Xeon).", "r²SCAN+rVV10 single point with independent-particle optics (10 atoms, 96 k-points, 48-point k-mesh for the optics, 101 bands, k·p interpolation between the k-points): 31 s on 4 vCPUs (AMD EPYC).", "r²SCAN+rVV10 single point with independent-particle optics (10 atoms, 96 k-points, 1 k-point for the optics, 17 empty bands): 20 s on 4 vCPUs (AMD EPYC).", "Together these used 9.5 vCPU-minutes."]}}